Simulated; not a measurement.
{"formula": "Ba2CaPt2", "space_group": "Immm", "property": "orbital make-up of the electronic states", "method": {"name": "r²SCAN, with Löwdin's projections of the states", "program": "our DFT code", "known_error": "In our tests on 61 crystals, our DFT code and VASP agreed within 0.05 eV on a centre and 1 point on a share nine times in ten, but another choice of orbitals often changes a share by 10 to 60% of itself, and typically moves a centre by 0.1 eV, or by 0.3 for an early metal's d and 0.7 for a metal's p."}, "notes": ["Our DFT code projects the states on free atoms' orbitals, made orthogonal by Löwdin's method, and our own script averages over energy, so counts and shares are approximate.", "A shell's centre is the mean energy of the middle 80% of its filled states, over all its element's atoms, and its marks are the means around their 10% and 90% points. Its count includes its share of the bonds, so a formally empty shell has one too.", "Energies are from the Fermi level, and states are counted down to −12 eV, or −17 for Ba 5p. A shell may have gaps between its marks, so its centre is a mean and needn't be a level. Weight in a distant band can pull a mark far out, and the centre too.", "Densities of states are of both spins, and are converged to about 5%, except beside narrow peaks and in dips. Those at the Fermi level are averaged over about 0.1 eV, so beside a steep edge they take in its tail.", "The rest of the states lies in shells that aren't named, such as most elements' outer s, or in no orbital, as between the atoms. Most metals' empty p shells aren't projected on, so their neighbours' counts and shares take in part of that weight.", "The empty d shells of Ba and Ca are projected on for the shares, and not for the counts.", "The d shells of Ba and Ca are wide enough to take in part of the neighbours' states, so their weight at the Fermi level can be too high.", "These states are calculated without spin–orbit coupling, which would split Ba 5p and Pt 5d."], "values": {"filled_shells": {"Ba 5p": {"electrons_per_atom": 6.0, "centre_eV": -14.0, "lower_mark_eV": -14.3, "upper_mark_eV": -13.7}, "Pt 5d": {"electrons_per_atom": 9.5, "centre_eV": -2.72, "lower_mark_eV": -3.4, "upper_mark_eV": -2.0}}, "states_at_the_fermi_level_per_eV_per_atom": 0.49, "mean_states_per_eV_per_atom_in_ranges_from_the_fermi_level": {"−1.5 to 0 eV": 0.37, "−0.3 to 0 eV": 0.51, "0 to 0.3 eV": 0.51, "0 to 1.5 eV": 0.91}, "shares_at_the_fermi_level_percent": {"Ba 5d": 47, "Ca 3d": 11, "Pt 5d": 11, "the rest": 32}, "states_at_the_fermi_level_per_eV_per_atom_of_its_element": {"Ba 5d": 0.57, "Ca 3d": 0.26, "Pt 5d": 0.13}}, "structure": {"cell": {"a": 4.307, "b": 7.058, "c": 10.185}, "sites": [["Ba", "4i", 0, 0, 0.3091], ["Ca", "2b", 0, 0.5, 0.5], ["Pt", "4g", 0, 0.2931, 0]], "relaxed_in": "r²SCAN", "starting_structure": "a calculated one from the Alexandria database"}, "ground_state": {"method": "r²SCAN", "program": "our DFT code", "energy_above_hull_meV_per_atom": 101, "magnetic_order": "none"}, "notes_on_the_results": {"notes": ["Within 1.5 eV of the Fermi level the density of states, per eV and atom and averaged over about 0.1 eV, is highest (1.54) at +1.30 eV. Within 1.5 eV of the Fermi level it is lowest (0.23) at the lower end of that range."]}, "run_times": {"this_property": ["Our DFT code, r²SCAN single point with density of states, 2 runs (5 atoms, 10×10×10 k-mesh, 18×18×18 k-mesh for the density of states): 29 to 43 s each on 16 vCPUs.", "Of these, the runs added for the analysis of the shells (methods run: r²SCAN) used 11 vCPU-minutes.", "Of these, the runs added for the analysis of the Fermi level (methods run: r²SCAN) used 7.7 vCPU-minutes.", "A calculation may also rest on runs that weren't added for it."]}}